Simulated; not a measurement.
{"material": "amorphous Sn₈₀Hf₁₅In₅ oxide", "family": "amorphous oxide semiconductors", "design": {"base": "Sn", "second": "Hf", "second_percent": 15, "third": "In", "third_percent": 5, "fourth": null, "fourth_percent": 0}, "nominal_atomic_percent": {"Hf": 5.04, "In": 1.68, "O": 66.39, "Sn": 26.89}, "method": "One cell of this glass, which learned potentials quenched from the melt and DFT then relaxed. One cell's values scatter about the glass's. Springs kept the hot anions from pairing. So fast a quench leaves more disorder than a real glass has, and the composition may really crystallise or unmix. VASP then calculated the cells in r²SCAN+rVV10 at one k-point, without spin. A cell counts as relaxed if no force is over 0.15 eV/Å. A learned potential proposes how the ions follow a strain or a field, and directions in which it slides are pinned. That can leave one cell's modulus a fifth too high. The moduli are Voigt's averages, an upper bound. Neighbours are counted within 1.32 times the cation's usual distance to its three nearest anions, and their means are over the cations. The mean bond length averages each kind of bond's median. The formation energy is from the elements' crystals and molecules, whose runs had their own cutoff and k-meshes, with no correction. The electrons' responses are plain r²SCAN's. ε∞ is from our DFT code, by perturbation theory on a 3×3×3 mesh, with the cells as VASP had relaxed them. The ions' part of κ is VASP's, with Born charges from a finite field at one k-point. The spectrum is VASP's, of independent electrons on a 3×3×3 mesh, with the empty bands raised by HSE06's shift. Tauc's line is fitted where α is 30,000 to 200,000 per cm, and no gap is given where it ends well below the cells' lowest transitions. The index is at 633 nm, from our DFT code's ε∞, with that spectrum's dispersion.", "check_against_measurements": {"summary": "Against measurements on dense films and bulk glasses of oxides and oxynitrides, this method's mean error, and its root-mean-square error in a change, were: density 1% low and 5% (45 cases); Young's modulus 18% low and 21% (29 cases); index 1% high and 3% (34 cases); dielectric constant κ 3% low and 37% (76 cases); Tauc gap 13% low and 23% (31 cases, and 1 with no value). Over amorphous materials of all sorts, they were 1% high and 2% for 50 bond lengths, and 1% high and 13% for 53 coordination numbers. No formation energy or thermal conductivity was compared. Those cases had ε∞ from VASP's finite field at one k-point, so the index and κ with our DFT code's ε∞ haven't been compared with measurements.", "properties": {"density": {"bar": "met", "least_change_taken_as_resolved": "12%"}, "Young's modulus": {"bar": "missed, with an error in a change of 21% (23% among films), against a bar of 11% and 64% for predicting no change", "least_change_taken_as_resolved": "26%"}, "refractive index": {"bar": "missed, with an error in a change of 4.1% among films, against a bar of 3.5% and 19% for predicting no change", "least_change_taken_as_resolved": "7%"}, "dielectric constant κ": {"bar": "missed, with an error in a change of 37% (45% among films), against a bar of 15% and 90% for predicting no change", "least_change_taken_as_resolved": "57%"}, "mean bond length": {"bar": "missed, with an error in a change of 2.7% among films, against a bar of 2% and 22% for predicting no change", "least_change_taken_as_resolved": "4%"}, "mean coordination number": {"bar": "missed, with an error in a change of 13% (15% among films), against a bar of 10% and 69% for predicting no change", "least_change_taken_as_resolved": "17%"}}}, "atoms_in_the_cell": {"Hf": 5, "In": 2, "O": 67, "Sn": 27}, "density_g_per_cm3": 7.261, "youngs_modulus_gpa": 137.274, "mean_coordination": 6.176, "mean_bond_length_angstrom": 2.097, "formation_energy_ev_per_atom": -2.04, "static_dielectric_constant": 19.664, "refractive_index": 2.154, "bulk_modulus_gpa": 130.259, "shear_modulus_gpa": 51.827, "electronic_dielectric_constant": 4.442, "hse06_gap_between_levels_at_gamma_ev": 2.729, "failures": [], "structure_from_the_learned_potential": {"cubic_cell_side_angstrom": 10.742, "positions_angstrom": {"Hf": [[8.569, 4.922, 3.805], [5.775, 10.38, 2.11], [1.243, 5.611, 0.727], [4.546, 4.842, 9.14], [8.652, 2.032, 1.99]], "In": [[2.842, 0.102, 9.157], [5.764, 9.711, 7.973]], "O": [[4.654, 5.562, 4.528], [2.358, 1.164, 7.302], [0.227, 3.119, 8.198], [9.078, 5.179, 8.418], [8.912, 9.634, 5.988], [6.562, 9.682, 3.938], [1.334, 5.872, 7.439], [7.305, 0.214, 9.233], [10.073, 10.043, 0.432], [3.78, 10.48, 2.965], [6.663, 8.24, 9.142], [0.203, 7.678, 5.946], [7.848, 3.142, 0.106], [1.033, 3.854, 5.549], [9.147, 7.446, 10.697], [1.351, 7.032, 9.945], [10.257, 5.87, 4.43], [1.786, 4.772, 2.571], [8.11, 1.091, 3.854], [9.575, 1.5, 5.943], [7.008, 8.607, 1.432], [3.794, 6.483, 7.019], [6.928, 4.548, 4.937], [9.74, 8.234, 8.455], [1.615, 1.593, 4.692], [3.692, 3.327, 5.286], [1.9, 2.051, 2.037], [8.376, 5.627, 1.827], [4.285, 7.851, 3.279], [10.342, 0.866, 2.648], [2.98, 8.932, 5.911], [4.671, 9.174, 0.777], [1.421, 9.154, 8.488], [10.488, 4.648, 0.096], [7.184, 3.533, 2.634], [4.73, 1.135, 0.697], [6.919, 0.089, 6.71], [4.825, 1.198, 8.625], [7.774, 6.92, 3.777], [8.098, 2.639, 8.271], [9.968, 1.99, 0.339], [2.102, 1.597, 10.319], [3.94, 9.177, 8.676], [9.162, 4.245, 5.9], [9.857, 3.423, 3.102], [7.202, 0.792, 1.226], [2.333, 6.449, 4.572], [9.519, 8.821, 3.571], [4.395, 0.481, 5.706], [8.302, 6.853, 6.713], [0.67, 10.332, 5.504], [2.856, 4.451, 10.703], [6.015, 4.74, 7.87], [3.403, 3.838, 7.81], [4.291, 3.855, 2.415], [5.496, 1.6, 3.425], [4.164, 6.732, 9.659], [1.919, 9.765, 0.427], [2.706, 6.98, 1.458], [5.32, 3.503, 10.506], [6.101, 2.499, 6.076], [10.359, 0.258, 8.137], [5.896, 8.27, 6.196], [0.063, 7.095, 1.967], [1.599, 9.154, 3.379], [6.782, 5.927, 10.114], [5.381, 6.056, 1.482]], "Sn": [[2.69, 7.526, 8.412], [8.52, 0.764, 7.667], [9.743, 0.006, 4.364], [6.319, 1.643, 10.224], [8.725, 7.653, 1.956], [10.211, 5.819, 6.599], [1.063, 3.164, 3.537], [2.997, 8.905, 1.93], [7.448, 3.989, 6.839], [5.396, 3.526, 4.102], [2.659, 10.527, 4.731], [0.707, 0.722, 0.876], [9.63, 3.431, 9.596], [5.716, 7.596, 0.118], [2.666, 4.971, 6.119], [0.657, 2.017, 6.642], [0.585, 7.494, 3.934], [0.073, 8.564, 10.189], [7.664, 8.209, 5.239], [8.195, 6.951, 8.903], [6.349, 0.688, 4.935], [6.803, 4.682, 0.978], [3.419, 2.704, 0.845], [4.242, 7.554, 5.265], [10.712, 9.29, 7.053], [3.714, 5.853, 2.766], [4.152, 2.119, 6.911]]}}, "structure_relaxed_by_dft": {"cubic_cell_side_angstrom": 10.728, "positions_angstrom": {"Hf": [[8.55, 4.917, 3.8], [5.77, 10.36, 2.121], [1.252, 5.618, 0.726], [4.532, 4.846, 9.137], [8.628, 2.024, 1.982]], "In": [[2.837, 0.091, 9.158], [5.747, 9.701, 7.958]], "O": [[4.658, 5.553, 4.517], [2.358, 1.162, 7.297], [0.227, 3.137, 8.195], [9.09, 5.183, 8.424], [8.907, 9.61, 5.97], [6.547, 9.66, 3.945], [1.36, 5.883, 7.436], [7.309, 0.21, 9.23], [10.05, 10.03, 0.422], [3.772, 10.473, 2.974], [6.651, 8.241, 9.126], [0.192, 7.653, 5.941], [7.841, 3.13, 0.114], [1.033, 3.872, 5.567], [9.12, 7.424, 10.675], [1.347, 7.028, 9.928], [10.248, 5.848, 4.415], [1.79, 4.778, 2.574], [8.092, 1.077, 3.84], [9.556, 1.502, 5.932], [6.984, 8.594, 1.43], [3.818, 6.47, 7.012], [6.916, 4.525, 4.929], [9.702, 8.241, 8.441], [1.598, 1.597, 4.692], [3.694, 3.314, 5.271], [1.885, 2.064, 2.039], [8.356, 5.622, 1.823], [4.301, 7.856, 3.27], [10.317, 0.853, 2.63], [2.979, 8.913, 5.91], [4.659, 9.182, 0.767], [1.412, 9.144, 8.471], [10.472, 4.642, 0.124], [7.168, 3.53, 2.628], [4.722, 1.133, 0.707], [6.923, 0.073, 6.703], [4.83, 1.188, 8.621], [7.755, 6.905, 3.771], [8.088, 2.64, 8.262], [9.957, 1.986, 0.333], [2.101, 1.601, 10.302], [3.932, 9.156, 8.666], [9.144, 4.237, 5.89], [9.835, 3.407, 3.104], [7.186, 0.78, 1.218], [2.342, 6.441, 4.567], [9.511, 8.805, 3.555], [4.392, 0.469, 5.706], [8.28, 6.83, 6.705], [0.675, 10.304, 5.493], [2.873, 4.454, 10.692], [6.017, 4.742, 7.871], [3.407, 3.829, 7.801], [4.29, 3.85, 2.396], [5.489, 1.594, 3.414], [4.143, 6.733, 9.649], [1.916, 9.765, 0.43], [2.715, 6.983, 1.45], [5.321, 3.491, 10.473], [6.099, 2.48, 6.091], [10.364, 0.273, 8.112], [5.883, 8.255, 6.194], [0.073, 7.093, 1.946], [1.599, 9.142, 3.382], [6.764, 5.918, 10.086], [5.367, 6.049, 1.463]], "Sn": [[2.679, 7.521, 8.379], [8.514, 0.767, 7.665], [9.737, 0.003, 4.355], [6.307, 1.634, 10.21], [8.711, 7.647, 1.945], [10.214, 5.79, 6.593], [1.058, 3.18, 3.547], [2.99, 8.905, 1.929], [7.431, 3.976, 6.83], [5.389, 3.518, 4.078], [2.655, 10.517, 4.739], [0.706, 0.722, 0.873], [9.616, 3.443, 9.594], [5.69, 7.596, 0.101], [2.687, 4.964, 6.113], [0.648, 2.013, 6.652], [0.584, 7.478, 3.926], [0.051, 8.542, 10.175], [7.647, 8.194, 5.236], [8.168, 6.94, 8.876], [6.342, 0.689, 4.935], [6.792, 4.679, 0.964], [3.412, 2.696, 0.846], [4.242, 7.54, 5.251], [10.696, 9.271, 7.041], [3.723, 5.85, 2.75], [4.152, 2.11, 6.911]]}}, "run_times": ["r²SCAN response to a field in our DFT code, 4 runs (101 atoms): 32 to 38 s each on one H100."]}